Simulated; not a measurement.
{"material": "amorphous SiO₂/largely crystalline HfO₂ with an oxide layer of 50% Lu and 50% Y", "family": "dipole layers between amorphous silica and largely crystalline hafnia", "design": {"dopant": "Lu", "codopant": "Y", "share": 50}, "added_cations_1e14_per_cm2": {"Lu": 3.63, "Y": 3.63}, "method": "Learned potentials made this structure. NEP89 quenched the two films, and PET-MAD relaxed them, and then, with every mass set to 25 u, melted the middle of the stack at 5000 K, held it at 3200 K for 4.5 ps, cooled it to 1400 K in 9 ps and then to 100 K, and relaxed it. r²SCAN at 500 eV (PAW, Γ point, dipole correction) then relaxed it for up to 12 steps, towards 0.12 eV/Å. Atoms tagged 0 stayed where the potentials put them, and those tagged 2 moved as one body. The undoped stacks' and crystalline oxides' values were calculated beforehand in the DFT code, with the same PAW files. A threshold shift is the vacuum step of a blank, which is the same stack with a layer of HfO₂, less this stack's.", "check_against_measurements": "This method missed its check: for six elements, differences between mean shifts were 0.32 V off, where 0.25 was allowed and predicting no change gives 0.44. That supports a large change's direction, and not its size. The other quantities are unchecked. No measured shift was compared for Lu. Measured with Y alone, in other stacks: −0.14 V for 0.1 nm of its oxide, and −0.22 V for 0.7 nm (Zheng et al., IEEE Transactions on Electron Devices, 2022).", "limits": "There is no silicon channel, gate metal or fixed charge, and the layer was put at the interface by hand. The potentials have no explicit long-range electrostatics. PET-MAD's energies favour large dipoles more than r²SCAN's do, so it probably exaggerates differences between layers. The slab's free faces can set its gap. The melt's height is fixed by an assumed volume for each oxide, which the added thickness mostly repeats.", "note": "This is one small glass. Its step scatters from glass to glass by 0.6 to 1.2 V, depending on the layer, so only the mean of many is a prediction. A state's shares are as the DFT code divides it among the atoms, and another division would give other shares.", "zero_of_the_shifts": "The blank only adds HfO₂ to HfO₂, which should shift nothing, yet its vacuum step lies 0.26 ± 0.05 V from that of the stack with no layer, for an unknown cause. So the zero of these shifts is unsure by about that much, and those from the blank were mostly more negative than the measured ones.", "threshold_shift_of_all_cells_V": {"mean": -0.373, "standard_error": 0.077, "cells": 128, "mean_from_the_stack_with_no_layer": -0.108}, "r2SCAN": {"vacuum_step_hafnia_less_silica_eV": -1.716, "slab_gap_eV": 3.828, "highest_filled_state_shares": {"Si": 0.03, "O": 0.94, "Hf": 0.0, "Lu": 0.03, "Y": 0.0}, "lowest_empty_state_shares": {"Si": 0.0, "O": 0.44, "Hf": 0.52, "Lu": 0.0, "Y": 0.04}, "threshold_shift_V": 0.754, "largest_force_left_eV_per_angstrom": 0.042, "dopants": {"Lu": {"effective_coordination_number": 5.45, "oxygen_bond_angstrom": 2.227, "share_of_its_oxygens_on_Si": 0.55, "share_of_its_oxygens_on_Hf": 0.45}, "Y": {"effective_coordination_number": 5.23, "oxygen_bond_angstrom": 2.276, "share_of_its_oxygens_on_Si": 0.38, "share_of_its_oxygens_on_Hf": 0.62}}, "Si_O_Si_bridges": 41, "oxygens_on_one_Si": 14, "O_O_bonds": 0}, "structure_from_the_learned_potentials": {"cell_angstrom": [10.5, 10.5, 29.0], "elements": "Si O Si O O Si Si O Si O O O O Si O Si O O O O Si O Si O O Si Si Si O O O O Si O O Si O O O Si O O O Si O Si O O O O O O O Si Si O O O O O O O Si Si Si O Si O O Si O O Hf Hf Hf Hf Hf O O O Hf Hf O Hf Hf O O O O O O Hf O O O O O O Hf Hf O Hf O O O O O O Hf O O O Hf O Hf O Hf Hf O O O O O Hf O Hf O O O O O Hf Hf O Hf Hf O O O O O O O O O O Lu O O O Lu Y O O O O Lu Y Lu O Y O O Y", "tags": "11110010100100000000010111100001010100101010001010110011000111111111001122212222211122112112121211111212111212122212112122121212122112212111212211111111111111111111", "positions_angstrom": [[7.641, 4.972, 9.077], [9.033, 4.085, 12.579], [0.278, 8.971, 13.88], [4.982, 8.001, 9.722], [0.617, 8.298, 5.742], [5.634, 7.336, 8.422], [8.17, 5.333, 12.005], [6.863, 6.361, 8.872], [9.832, 8.048, 11.434], [8.092, 10.269, 7.818], [0.619, 5.64, 5.877], [4.111, 9.035, 11.928], [3.835, 1.949, 5.251], [0.667, 4.243, 6.707], [4.625, 6.351, 7.596], [8.202, 0.136, 6.223], [4.425, 3.103, 7.493], [7.179, 9.641, 5.412], [0.771, 4.534, 8.306], [8.822, 2.155, 8.452], [4.677, 1.736, 8.331], [7.265, 4.575, 10.693], [8.435, 2.931, 7.085], [2.442, 8.781, 9.708], [7.015, 5.423, 13.139], [2.357, 5.425, 11.478], [3.433, 2.589, 11.132], [1.352, 7.004, 6.338], [7.817, 1.752, 6.1], [5.42, 7.312, 5.25], [9.778, 3.491, 6.385], [8.889, 9.28, 11.926], [3.579, 0.453, 5.894], [9.434, 8.315, 14.498], [2.006, 3.444, 6.275], [3.654, 8.168, 10.63], [9.753, 10.49, 5.743], [1.272, 7.04, 7.971], [2.183, 5.283, 13.088], [5.799, 8.831, 5.816], [3.236, 6.724, 11.171], [2.869, 7.014, 5.789], [2.28, 2.005, 12.164], [7.788, 0.97, 8.866], [6.238, 1.427, 8.655], [0.658, 9.84, 6.239], [0.108, 3.1, 10.561], [2.009, 0.063, 5.685], [9.206, 5.178, 9.33], [0.725, 9.852, 7.848], [8.028, 0.529, 10.342], [6.402, 10.261, 12.225], [3.978, 0.544, 7.472], [3.627, 3.347, 6.097], [5.26, 9.422, 13.028], [10.363, 8.288, 9.918], [5.976, 8.555, 7.409], [4.214, 4.76, 5.498], [7.401, 4.099, 7.608], [2.714, 3.575, 14.978], [8.933, 6.708, 11.625], [3.821, 1.856, 9.726], [3.005, 5.13, 14.522], [0.13, 4.486, 9.778], [7.937, 0.074, 11.874], [4.755, 2.488, 12.082], [1.079, 8.492, 8.842], [2.189, 5.904, 15.719], [4.566, 9.791, 5.333], [4.319, 6.324, 5.993], [0.318, 0.117, 13.703], [0.919, 5.576, 10.738], [6.753, 4.386, 22.218], [9.34, 2.633, 23.317], [4.09, 9.635, 23.31], [9.738, 8.419, 16.473], [9.343, 9.633, 23.314], [8.194, 0.886, 23.742], [5.344, 6.134, 21.734], [2.622, 6.135, 21.929], [1.506, 4.386, 22.221], [4.91, 6.031, 19.712], [0.465, 7.095, 17.415], [0.284, 2.663, 19.497], [9.34, 6.132, 23.316], [5.384, 4.389, 23.693], [6.317, 7.889, 20.154], [3.882, 7.69, 19.19], [0.134, 7.888, 23.683], [4.009, 9.843, 17.568], [9.46, 10.466, 16.586], [1.507, 7.886, 22.213], [4.47, 2.366, 17.6], [8.192, 4.386, 23.745], [7.116, 4.364, 16.401], [0.133, 4.381, 23.691], [1.325, 2.413, 17.735], [1.426, 0.96, 20.022], [2.841, 0.969, 17.957], [0.26, 9.786, 19.546], [4.036, 0.883, 19.678], [6.756, 7.881, 22.215], [6.198, 6.042, 18.177], [2.62, 2.638, 21.933], [6.576, 0.684, 19.979], [9.446, 1.082, 19.308], [4.089, 4.259, 19.559], [0.095, 2.628, 21.735], [5.26, 2.611, 19.603], [7.874, 6.132, 21.923], [7.06, 2.548, 18.342], [5.341, 2.644, 21.733], [6.757, 0.886, 22.215], [2.619, 9.637, 21.921], [7.456, 7.643, 18.49], [5.383, 0.887, 23.682], [7.813, 0.518, 18.263], [4.972, 9.525, 19.532], [8.194, 7.879, 23.742], [7.868, 7.598, 16.504], [7.869, 2.638, 21.928], [2.943, 7.89, 23.74], [5.6, 2.556, 14.516], [4.09, 2.637, 23.319], [8.638, 6.193, 19.154], [1.504, 0.886, 22.215], [9.035, 9.01, 18.68], [2.943, 0.884, 23.74], [1.232, 4.33, 20.099], [0.092, 9.637, 21.729], [5.384, 7.886, 23.686], [0.598, 0.718, 15.641], [6.05, 2.643, 16.396], [2.943, 4.389, 23.75], [4.092, 6.136, 23.319], [7.739, 4.524, 18.343], [5.342, 9.632, 21.726], [2.568, 0.986, 15.854], [6.621, 4.321, 20.095], [9.729, 3.975, 18.226], [0.099, 6.131, 21.736], [8.378, 1.412, 12.682], [0.134, 0.881, 23.689], [7.866, 9.633, 21.933], [0.601, 8.179, 12.487], [4.553, 5.387, 14.381], [3.59, 1.829, 13.977], [1.132, 8.049, 20.086], [1.349, 9.939, 17.844], [6.449, 9.423, 18.094], [10.39, 2.402, 12.537], [0.252, 6.162, 19.441], [0.124, 2.526, 14.93], [6.011, 8.333, 13.962], [6.854, 0.832, 16.436], [4.56, 10.373, 14.159], [6.196, 6.434, 14.996], [0.935, 4.013, 16.267], [5.535, 9.508, 15.966], [1.168, 8.934, 15.311], [2.682, 7.928, 16.956], [4.684, 7.613, 16.187], [3.118, 4.153, 10.824], [6.722, 3.083, 12.755]]}, "structure_after_r2SCAN": {"cell_angstrom": [10.5, 10.5, 29.0], "elements": "Si O Si O O Si Si O Si O O O O Si O Si O O O O Si O Si O O Si Si Si O O O O Si O O Si O O O Si O O O Si O Si O O O O O O O Si Si O O O O O O O Si Si Si O Si O O Si O O Hf Hf Hf Hf Hf O O O Hf Hf O Hf Hf O O O O O O Hf O O O O O O Hf Hf O Hf O O O O O O Hf O O O Hf O Hf O Hf Hf O O O O O Hf O Hf O O O O O Hf Hf O Hf Hf O O O O O O O O O O Lu O O O Lu Y O O O O Lu Y Lu O Y O O Y", "tags": "11110010100100000000010111100001010100101010001010110011000111111111001122212222211122112112121211111212111212122212112122121212122112212111212211111111111111111111", "positions_angstrom": [[7.622, 4.961, 9.041], [8.983, 4.036, 12.516], [0.187, 8.932, 13.703], [4.955, 8.009, 9.702], [0.617, 8.298, 5.742], [5.634, 7.336, 8.422], [8.116, 5.267, 11.93], [6.863, 6.361, 8.872], [9.742, 7.986, 11.323], [8.092, 10.269, 7.818], [0.619, 5.64, 5.877], [3.992, 8.998, 11.866], [3.835, 1.949, 5.251], [0.667, 4.243, 6.707], [4.625, 6.351, 7.596], [8.202, 0.136, 6.223], [4.425, 3.103, 7.493], [7.179, 9.641, 5.412], [0.771, 4.534, 8.306], [8.822, 2.155, 8.452], [4.677, 1.736, 8.331], [7.231, 4.5, 10.618], [8.435, 2.931, 7.085], [2.377, 8.771, 9.696], [6.933, 5.349, 13.031], [2.291, 5.403, 11.391], [3.331, 2.569, 11.036], [1.352, 7.004, 6.338], [7.817, 1.752, 6.1], [5.42, 7.312, 5.25], [9.778, 3.491, 6.385], [8.8, 9.216, 11.827], [3.579, 0.453, 5.894], [9.322, 8.288, 14.294], [2.006, 3.444, 6.275], [3.592, 8.128, 10.563], [9.753, 10.49, 5.743], [1.272, 7.04, 7.971], [2.139, 5.261, 12.999], [5.799, 8.831, 5.816], [3.214, 6.662, 11.064], [2.869, 7.014, 5.789], [2.188, 1.952, 12.055], [7.788, 0.97, 8.866], [6.238, 1.427, 8.655], [0.658, 9.84, 6.239], [0.051, 3.091, 10.508], [2.009, 0.063, 5.685], [9.181, 5.182, 9.286], [0.725, 9.852, 7.848], [8.061, 0.581, 10.345], [6.311, 10.206, 12.054], [3.978, 0.544, 7.472], [3.627, 3.347, 6.097], [5.194, 9.369, 12.89], [10.266, 8.254, 9.815], [5.976, 8.555, 7.409], [4.214, 4.76, 5.498], [7.401, 4.099, 7.608], [2.58, 3.476, 14.832], [8.842, 6.654, 11.544], [3.758, 1.808, 9.672], [2.945, 5.02, 14.418], [0.087, 4.485, 9.747], [7.871, 0.024, 11.831], [4.654, 2.51, 11.973], [1.035, 8.484, 8.814], [2.148, 5.802, 15.621], [4.566, 9.791, 5.333], [4.319, 6.324, 5.993], [0.238, 0.076, 13.529], [0.834, 5.591, 10.713], [6.573, 4.296, 21.955], [9.16, 2.543, 23.053], [3.91, 9.545, 23.046], [9.616, 8.356, 16.258], [9.162, 9.542, 23.051], [8.013, 0.796, 23.479], [5.164, 6.044, 21.47], [2.442, 6.045, 21.666], [1.326, 4.296, 21.957], [4.79, 5.935, 19.43], [0.292, 6.975, 17.152], [0.147, 2.558, 19.242], [9.159, 6.041, 23.053], [5.204, 4.298, 23.43], [6.166, 7.788, 19.896], [3.749, 7.59, 18.929], [-0.046, 7.798, 23.419], [3.894, 9.752, 17.352], [9.332, 10.41, 16.407], [1.326, 7.796, 21.95], [4.369, 2.256, 17.348], [8.012, 4.296, 23.481], [7.048, 4.282, 16.165], [-0.047, 4.291, 23.427], [1.164, 2.283, 17.47], [1.285, 0.873, 19.778], [2.731, 0.878, 17.709], [0.128, 9.701, 19.297], [3.896, 0.807, 19.443], [6.575, 7.791, 21.951], [6.093, 5.958, 17.897], [2.439, 2.548, 21.669], [6.424, 0.602, 19.74], [9.311, 0.992, 19.09], [3.958, 4.176, 19.249], [-0.085, 2.538, 21.471], [5.122, 2.524, 19.342], [7.694, 6.042, 21.659], [6.955, 2.471, 18.132], [5.161, 2.554, 21.47], [6.577, 0.796, 21.951], [2.439, 9.546, 21.658], [7.336, 7.556, 18.262], [5.202, 0.797, 23.418], [7.7, 0.428, 18.024], [4.835, 9.447, 19.286], [8.013, 7.788, 23.479], [7.723, 7.558, 16.271], [7.689, 2.547, 21.665], [2.763, 7.799, 23.476], [5.5, 2.448, 14.34], [3.91, 2.547, 23.056], [8.505, 6.104, 18.939], [1.324, 0.795, 21.952], [8.913, 8.912, 18.445], [2.763, 0.794, 23.477], [1.09, 4.227, 19.844], [-0.088, 9.547, 21.466], [5.204, 7.796, 23.422], [0.481, 0.669, 15.486], [5.972, 2.56, 16.182], [2.762, 4.299, 23.486], [3.912, 6.046, 23.055], [7.624, 4.444, 18.104], [5.162, 9.541, 21.463], [2.46, 0.877, 15.635], [6.463, 4.259, 19.84], [9.614, 3.899, 17.983], [-0.081, 6.041, 21.472], [8.27, 1.335, 12.7], [-0.047, 0.791, 23.425], [7.686, 9.543, 21.669], [0.538, 8.117, 12.342], [4.504, 5.206, 14.299], [3.49, 1.748, 13.835], [0.986, 7.959, 19.826], [1.219, 9.856, 17.601], [6.336, 9.344, 17.879], [10.319, 2.314, 12.447], [0.121, 6.063, 19.18], [0.002, 2.471, 14.776], [5.948, 8.26, 13.792], [6.768, 0.754, 16.216], [4.515, 10.324, 14.027], [6.123, 6.342, 14.862], [0.783, 3.986, 16.088], [5.466, 9.398, 15.774], [1.052, 8.867, 15.132], [2.576, 7.827, 16.74], [4.571, 7.523, 15.976], [2.984, 4.114, 10.702], [6.635, 3.028, 12.624]]}, "run_times": ["melt and quench of 2 cells with the learned potential PET-MAD, 64 runs (164 atoms): 2,047 to 5,212 s each on 4 vCPUs (AMD EPYC, Intel Xeon).", "r²SCAN relaxation, 128 runs (164 atoms): 135 to 1,045 s each on 16 vCPUs (AMD EPYC, Intel Xeon).", "HSE06 single point, 4 runs (164 atoms): 810 to 1,024 s each on 16 vCPUs (Intel Xeon)."]}